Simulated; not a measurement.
{"formula": "RbMnScSe3", "space_group": "Cmcm", "property": "magnetocrystalline anisotropy and orbital moments", "method": {"name": "r²SCAN with spin–orbit coupling, in the projected form, by second variation", "program": "dft", "known_error": "On insulators with first-row d³ or high-spin d⁵ ions in our tests, it missed the measured anisotropy by up to 0.35 meV per magnetic atom. On eight of those in the DFT code, second variation missed by up to 0.13 meV, which was half of that crystal's measured value, and gave the wrong sign for one with a tiny anisotropy. r²SCAN has no unique form for spins that can tilt. On 60 random magnets with small cells, in the DFT code but with older PAW data and coarser k-meshes, the spin–orbit part in its multicollinear form, which we trust less, differed from the projected form's by a median of 21%, and had the other sign for 6. In the projected form, second variation came within 10% of self-consistent runs for 56 of the 58 of those that had both."}, "notes": ["In the calculated order, spins are opposed in all of the Mn–Mn pairs at 3.99 Å and in none at 5.40 Å. The real crystal's pattern can be another.", "The anisotropy is for 0 K, and includes the dipolar energy. We haven't tested the orbital moments against measurements.", "The remaining notes are on the crystal's structure and ground state.", "Without a U, the gap in r²SCAN+rVV10 of a compound with moments on an open d shell can be several times too narrow.", "r²SCAN+rVV10 can choose the wrong magnetic order, or give one to a crystal that really has none."], "caution": "Some of these results are doubtful; see the notes after them.", "structure": {"cell": {"a": 3.991, "b": 15.102, "c": 10.528}, "sites": [["Rb", "4c", 0, 0.2566, 0.25], ["Mn", "4c", 0, 0.5393, 0.25], ["Sc", "4a", 0, 0, 0], ["Se", "4c", 0, 0.9403, 0.25], ["Se", "8f", 0, 0.3797, 0.548]], "relaxed_in": "r²SCAN+rVV10", "starting_structure": "a calculated one, made by putting other elements into a structure from the Materials Project or the Crystallography Open Database and relaxing it with the learned potential PET-OMat"}, "values": {"anisotropy_constant_MJ_per_m3": 0.15, "anisotropy_energy_meV_per_magnetic_atom": 0.15, "easy_axis": "[0.03 1 0]", "hard_axis": "c", "direction_is_clear_of_the_known_error": false, "orbital_moments_μB": {"spins along [0.03 1 0]": {"Mn": 0.021}, "spins along [1 0 0]": {"Mn": 0.02}}}, "ground_state": {"method": "r²SCAN+rVV10", "program": "dft", "energy_above_hull_meV_per_atom": 8, "magnetic_order": "antiferromagnetic"}, "notes_on_the_results": {"notes": ["Spin–orbit coupling is added to the collinear state by second variation. In r²SCAN the spin moments within atomic spheres are Mn ±4.05 μB. Without spin–orbit coupling, and on a rough k-mesh, the gap is about 1.8 eV.", "The easiest direction comes out as [0.03 1 0]. Spins along [1 0 0] cost 0.149 meV per magnetic atom more, and along c, the hardest, 0.319. The barrier between the first two is K = 0.150 MJ/m³. In our tests on insulators semilocal functionals have missed by as much as this K, so which direction is easiest is in some doubt. The order has less symmetry than the crystal, and this is for the domain whose spins are reversed by the shortest step along [1 −1 0] and kept by that along [110].", "In meV per magnetic atom, the energy along [1 0 0] less that along [0.03 1 0] is made of +0.098 from spin–orbit coupling in second variation and +0.050 from the dipolar fields between the atoms (without a sample's shape). Half the change in each element's spin–orbit energy is Rb +0.001, Mn +0.042, Sc +0.002, Se +0.052. That splits what two elements cause together equally between them, and would add up to the first part if second order were exact.", "Orbital moments are means over a site's atoms, projected on orthogonalised (Löwdin) atomic orbitals, in second variation, and positive where parallel to the atom's spin.", "The dipolar part is summed over the spin density of the run without spin–orbit coupling. It leaves out each atom's field on itself, taking an atom to be all the points that lie nearest to it. With touching spheres as the atoms, it would be +0.051 meV per magnetic atom, in place of +0.050.", "In its projected form, r²SCAN sees the spin density only along the direction that is being tested, so a tilt of the spins away from that direction has no exchange field.", "The finest k-mesh has 160 points, with a smearing of 0.05 eV. The directions are compared by their free energies at that smearing. The PAW data and the cutoff, of 528 eV, are the defaults of the DFT code."]}, "run_times": {"this_property": ["r²SCAN single point (24 atoms, 20 k-points, spin-polarised): 50 s on 8 vCPUs (Intel Xeon).", "NumPy and SciPy, dipolar sum over the spin density: 32 s on 8 vCPUs (Intel Xeon).", "r²SCAN single point with force-theorem magnetic anisotropy, continued from the converged state, 2 runs (24 atoms, 20 k-points, spin-polarised): 2.7 min and 8.5 min (160-point k-mesh for the non-self-consistent bands) on 8 vCPUs (Intel Xeon).", "Together these used 1.7 vCPU-hours."]}}